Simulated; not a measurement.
{"formula": "Mg3(BO3)2", "space_group": "Pnnm", "property": "the electronic and static permittivities, Born charges and optical vibrations at Γ", "method": {"name": "the dielectric response, starting from the crystal as relaxed in PBE0", "program": "our DFT code", "run_in": "PBE0", "as_run": ["Our DFT code calculated the response to a field and the vibrations at Γ by perturbation theory in PBE0, for the relaxed crystal. The force constants come from a coarser k-mesh than usual, and are corrected by the change that r²SCAN shows between the two."], "by_quantity": ["birefringence: PBE0, of the electrons alone, at long wavelengths; in size", "refractive index: PBE0, of the electrons alone, at long wavelengths"], "in_general": "Perturbation theory gives the electronic permittivity and, except in most magnets, the Born charges. Where it can't take the ground state's functional, another stands in. Harmonic vibrations give the ions' part. Against measurements, r²SCAN's electronic permittivity was typically 5% off (HSE06's 2%), at worst 31% high or 66% low, and the top frequency 3%. Across 120 crystals, r²SCAN's static permittivity was typically 4% off below 20, and 21% above. Our DFT code gives the electrons' response and force constants. A repeat uses VASP. Our own scripts take slopes where runs give only forces or Berry phases, impose symmetry and sum rules, find the modes, and apply Gonze and Lee's formulas."}, "notes": ["Our DFT code calculated the response to a field and the vibrations at Γ by perturbation theory in PBE0, for the relaxed crystal. The force constants come from a coarser k-mesh than usual, and are corrected by the change that r²SCAN shows between the two."], "structure": {"cell": {"a": 4.496, "b": 5.394, "c": 8.416}, "sites": [["Mg", "2a", 0, 0, 0], ["Mg", "4f", 0, 0.5, 0.187], ["B", "4g", 0.4534, 0.2559, 0], ["O", "4g", 0.2517, 0.679, 0], ["O", "8h", 0.2019, 0.7044, 0.3614]], "relaxed_in": "PBE0", "starting_structure": "a measured one from the Crystallography Open Database"}, "values": {"electronic_permittivity": 2.7, "static_permittivity": 7.2, "refractive_index": 1.644, "birefringence": 0.02, "lowest_optical_vibration_at_Γ_in_cm⁻¹": 153, "highest_vibration_at_Γ_without_the_longitudinal_shift_in_cm⁻¹": 1349, "highest_vibration_at_Γ_with_the_longitudinal_shift_in_cm⁻¹": 1441}, "notes_on_the_results": {"notes": ["Electronic permittivity ε∞, with the ions held: 2.75 along a, 2.68 along b and 2.68 along c, with a mean of 2.70. Well below the gap and above the vibrations, the mean gives a refractive index of 1.644, and the birefringence is 0.020.", "Born charges in e, as means over directions: Mg1 +2.01 (principal values +1.62, +2.13 and +2.27), Mg2 +2.13, B +2.11 (principal values +1.34, +2.32 and +2.67), O1 −1.80 (principal values −2.46, −1.65 and −1.29), O2 −1.72 (principal values −2.25, −1.51 and −1.41).", "Static permittivity, with the ions free and the cell held: 7.48 along a, 7.18 along b and 7.08 along c, with a mean of 7.25. Of the 4.54 that the ions add to the mean, 0.82 comes from the vibration at 334 cm⁻¹ (kinetic energy 71% Mg and 23% O), 0.73 from that at 364 cm⁻¹ (50% Mg and 48% O) and 0.53 from that at 426 cm⁻¹ (54% Mg and 44% O). The lowest vibration that adds 0.1 or more is at 153 cm⁻¹ (60% O, 27% Mg and 13% B), and adds 0.13. The polar vibrations' mean frequency, weighted by what each adds and taken over inverse squares, is 340 cm⁻¹.", "Optical vibrations at Γ, without the longitudinal shift, run from 153 to 1349 cm⁻¹, and number 63. The lowest one's kinetic energy is 60% O, 27% Mg and 13% B, and the highest one's 70% B and 29% O. With the field that a long polar wave brings, the highest frequency in any direction is 1441 cm⁻¹."]}, "run_times": {"this_calculation": ["Our DFT code, PBE0 DFPT Γ-point phonons with their ground state (22 atoms, 16 k-points): 6.7 min on 16 vCPUs (AMD EPYC).", "Our DFT code, r²SCAN DFPT Γ-point phonons with their ground state, 2 runs (22 atoms): 18 s (48 k-points) and 25 s (16 k-points) on 16 vCPUs.", "Our DFT code, PBE0 single point (22 atoms, 18 k-points): 6 s on 16 vCPUs (AMD EPYC).", "Our DFT code, PBE0 DFPT permittivity and Born charges with their ground state (22 atoms, 18 k-points): 2.3 min on 16 vCPUs (AMD EPYC).", "Together these used 2.6 vCPU-hours."]}}